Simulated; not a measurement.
{"formula": "Cu2NiSi", "space_group": "I-4m2", "property": "orbital make-up of the electronic states", "method": {"name": "r²SCAN, with Löwdin's projections of the states", "program": "our DFT code", "known_error": "In our tests on 61 crystals, our DFT code and VASP agreed within 0.05 eV on a centre and 1 point on a share nine times in ten, but another choice of orbitals often changes a share by 10 to 60% of itself, and typically moves a centre by 0.1 eV, or by 0.3 for an early metal's d and 0.7 for a metal's p."}, "notes": ["Our DFT code projects the states on free atoms' orbitals, made orthogonal by Löwdin's method, and our own script averages over energy, so counts and shares are approximate.", "A shell's centre is the mean energy of the middle 80% of its filled states, over all its element's atoms, and its marks are the means around their 10% and 90% points. Its count includes its share of the bonds, so a formally empty shell has one too.", "Energies are from the Fermi level, and states are counted down to −12 eV, or −17 for Si 3p. A shell may have gaps between its marks, so its centre is a mean and needn't be a level. Weight in a distant band can pull a mark far out, and the centre too.", "Densities of states are of both spins, and are converged to about 5%, except beside narrow peaks and in dips. Those at the Fermi level are averaged over about 0.1 eV, so beside a steep edge they take in its tail.", "The rest of the states lies in shells that aren't named, such as most elements' outer s, or in no orbital, as between the atoms. Most metals' empty p shells aren't projected on, so their neighbours' counts and shares take in part of that weight."], "values": {"filled_shells": {"Cu 3d": {"electrons_per_atom": 9.7, "centre_eV": -3.71, "lower_mark_eV": -5.3, "upper_mark_eV": -2.1}, "Ni 3d": {"electrons_per_atom": 9.0, "centre_eV": -2.08, "lower_mark_eV": -4.3, "upper_mark_eV": -0.9}, "Si 3p": {"electrons_per_atom": 3.3, "centre_eV": -4.77, "lower_mark_eV": -7.6, "upper_mark_eV": -0.9}}, "states_at_the_fermi_level_per_eV_per_atom": 0.39, "mean_states_per_eV_per_atom_in_ranges_from_the_fermi_level": {"−1.5 to 0 eV": 0.71, "−0.3 to 0 eV": 0.45, "0 to 0.3 eV": 0.38, "0 to 1.5 eV": 0.26}, "shares_at_the_fermi_level_percent": {"Ni 3d": 34, "Si 3p": 27, "Cu 3d": 16, "the rest": 23}, "states_at_the_fermi_level_per_eV_per_atom_of_its_element": {"Cu 3d": 0.13, "Ni 3d": 0.53, "Si 3p": 0.43}}, "structure": {"cell": {"a": 3.605, "c": 6.852}, "sites": [["Cu", "2a", 0, 0, 0], ["Cu", "2c", 0, 0.5, 0.25], ["Ni", "2b", 0, 0, 0.5], ["Si", "2d", 0, 0.5, 0.75]], "relaxed_in": "r²SCAN", "starting_structure": "a calculated one from the Alexandria database"}, "ground_state": {"method": "r²SCAN", "program": "our DFT code", "energy_above_hull_meV_per_atom": 70, "magnetic_order": "none"}, "notes_on_the_results": {"notes": ["Within 1.5 eV of the Fermi level the density of states, per eV and atom and averaged over about 0.1 eV, is highest (2.11) at the lower end of that range. Within 1.5 eV of the Fermi level it is lowest (0.20) at +1.10 eV."]}, "run_times": {"this_property": ["Our DFT code, r²SCAN single point with density of states (4 atoms, 11×11×11 k-mesh, 21×21×21 k-mesh for the density of states): 45 s on 4 vCPUs (AMD EPYC)."]}}